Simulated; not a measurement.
{"formula": "Ni3Si2", "space_group": "Fdd2", "property": "plasma frequency and Fermi velocity", "method": {"name": "r²SCAN", "program": "The DFT code and BoltzTraP2 26.3.1", "known_error": "In our tests on 28 metals, its plasma frequencies missed the measured ones by 13% in the median and were mostly too high, most of all in the magnets Fe and FeSn, at 1.7 and 2.6 times the measured."}, "notes": ["BoltzTraP2 interpolated the bands from 313 irreducible k-points. The sums over the Fermi surface are at 300 K, without spin–orbit coupling. The plasma frequency is Drude's, unscreened. All electrons are taken to have one mean free path λ, which isn't calculated. Correlations that make electrons heavier are left out."], "structure": {"cell": {"a": 8.294, "b": 11.571, "c": 4.47}, "sites": [["Ni", "8a", 0, 0, 0], ["Ni", "16b", 0.0509, 0.1048, 0.4933], ["Si", "16b", 0.0328, 0.199, 0.9566]], "relaxed_in": "r²SCAN", "starting_structure": "a calculated one from the Alexandria database"}, "values": {"plasma_frequency_eV": 3.17, "rms_fermi_velocity_1e5_m_per_s": 3.73, "resistivity_times_mean_free_path_1e-16_ohm_m2": 20.8, "lowest_plasma_frequency_eV": 2.7, "highest_plasma_frequency_eV": 3.54, "resistivity_times_mean_free_path_along_best_axis_1e-16_ohm_m2": 17.8, "resistivity_times_mean_free_path_along_worst_axis_1e-16_ohm_m2": 29.2}, "ground_state": {"method": "r²SCAN", "program": "dft", "energy_above_hull_meV_per_atom": 80, "magnetic_order": "none"}, "notes_on_the_results": {"notes": ["The plasma frequency is 3.54 eV along b, 3.20 along c and 2.70 along a, with a root mean square of 3.17. On their own k-mesh, these sums have 0.30 states per eV and atom at the Fermi level.", "The resistivity times λ is 17.8 × 10⁻¹⁶ Ω m² along b, 18.6 along c and 29.2 along a, with a harmonic mean of 20.8.", "The remaining notes are on the crystal's structure and ground state.", "Another structure of this formula, one from the Materials Project in space group Cmcm, lies 76 meV per atom below the crystal."]}, "run_times": {"this_property": ["r²SCAN single point with band energies, 3 runs (10 atoms, 480 k-points): from 10 s (bands at 147 k-points) to 17 s (bands at 320 k-points) on 16 vCPUs (AMD EPYC), summing to 40 s.", "BoltzTraP2, band interpolation and Boltzmann transport, 2 runs (10 atoms): 5 s (4 bands, 147 irreducible k-points) and 5 s (5 bands, 313 irreducible k-points) on 4 vCPUs (AMD EPYC).", "Together these used 11 vCPU-minutes."]}}